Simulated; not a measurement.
{"formula": "LaMnSi", "space_group": "P4/nmm", "property": "magnetic moments under pressure", "method": {"name": "r²SCAN, from cells of slightly less and more volume with the shape and atoms relaxed, at 0 K", "program": "dft", "known_error": "In our tests of r²SCAN on three strongly magnetic metals, the net moment's fall with pressure was within 12% of the measured one in two of them, but three times too small in YFe₂, and in 29 crystals whose d ln m/d ln V was 1 or more, another meta-GGA found no magnetic order in half, and typically differed by a factor of two in the rest."}, "notes": ["r²SCAN can give V, Cr or Mn moments that are too large, or that the real metal lacks, and may then make it far too soft. In one test, on ten metals in which a third or more of the atoms were of those elements and had at least 1 μB, three bulk moduli were 24 to 43% below the measured ones, and the rest within 18%.", "The remaining notes are on the crystal's structure and ground state.", "r²SCAN can give a metal moments that are too large, or that the real one lacks, and can choose the wrong order.", "r²SCAN's large moments on Mn made several metals' volumes over 5% too large in our tests."], "structure": {"origin_choice": 2, "cell": {"a": 4.203, "c": 7.537}, "sites": [["La", "2c", 0.25, 0.25, 0.3302], ["Mn", "2a", 0.75, 0.25, 0], ["Si", "2c", 0.25, 0.25, 0.8067]], "relaxed_in": "r²SCAN", "starting_structure": "a calculated one from the Materials Project"}, "values": {"log_moment_slope_with_log_volume": 0.48, "hydrostatic_bulk_modulus_GPa": 58.8}, "ground_state": {"method": "r²SCAN", "program": "dft", "energy_above_hull_meV_per_atom": 0, "magnetic_order": "antiferromagnetic"}, "notes_on_the_results": {"notes": ["With 2% less and more volume (steps of 0.02 in ln V), and the shape and atoms relaxed, in the same magnetic order, the pressure changes by +1.24 and −1.11 GPa, which is a bulk modulus of 58.8 GPa. Each 1% of volume changes a by 0.21% and c by 0.57%.", "The integral of the spin density's size, which is 1.55 μB per atom, changes by −1.02% when squeezed and by +0.90% when stretched, so d ln m/d ln V is 0.48."]}, "run_times": {"this_property": ["r²SCAN relaxation in a fixed cell, 7 runs (6 atoms, 648 k-points, spin-polarised): from 12 s (1 step) to 25 s (4 steps) on 16 vCPUs (AMD EPYC), summing to 2.3 min."]}}